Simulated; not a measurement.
{"material": "Si in Au", "family": "solutes and stacking faults in silver and gold", "design": {"metal": "Au", "solute": "Si"}, "method": "The DFT code. r²SCAN with PAW at 420 eV and Gaussian smearing of 0.2 eV, extrapolated to none. Periodic stacks of six close-packed layers of four atoms, with and without an intrinsic fault, have their atoms relaxed in a fixed cell, on a mesh of 15×15×5 k-points, or 17×17×6 in Cu. A solute's volume comes from the stress in a cube of 108 atoms, which the learned potential PET-OMat relaxes first. It has 6×6×6 k-points, or 3×3×3 where a solute off centre leaves too little symmetry, which moved three solutes' volumes by 0.3 to 0.8 Å³. Solutes from Ti to Co, Nb to Ru and Ta to Os are given a starting spin. If PET-OMat finds that a rattle lowers any stack with the solute, all four start from its rattled minima. Those stacks, and the ones with spin in Ag or Au, have 11×11×4 k-points, or 13×13×5 in Cu.", "check_against_measurements": {"summary": "Six pure metals' faults were compared with the medians of electron microscopy's values (among them Cockayne 1971, Stobbs 1971, Jenkins 1972, Carter 1977, Mills 1989 and Balk 2001), and the ratio between two of them was about 30% off. Five solutes' slopes were 1.6 mJ/m² off for each at.%, against 2.7 for predicting no change: Sn in Ag (Ruff 1967), and in Cu, where ours were all steeper, Al (Carter 1977 and others), Mn (Phil. Mag. A 56, 161, 1987), Zn (Howie 1961) and Ge (J. Phys. Soc. Japan 18 Suppl. II, 118, 1963), the last two being single alloys of 8 to 10 at.% that we set against other studies' pure Cu. A sixth, Mg in Al (Kritzinger 1967), whose measured change is within its own error, was missed by 36. Those slopes took the pure metal as the zero. After tests in thicker stacks the third layer replaced it, and the same five are then 0.95 mJ/m² off, which is no fresh test. Differences between solutes were tested only within Cu, while nothing checks a solute in Au or the added volume.", "properties": {"slope of the stacking-fault energy": {"bar": "missed, with an error of 1.6 mJ/m² on five solutes in Cu and Ag, which is just at the bar and beats the 2.7 of predicting no change, though counting an imprecise measurement in Al would make both about 15, and the slope's zero has since been changed", "least_change_taken_as_resolved": "2.4 mJ/m² per at.%"}}}, "no_result": "In the learned potential PET-OMat, two layers of a stack slide 0.6 Å over each other, so it no longer has the stacking that was meant.", "run_times": ["r²SCAN equation of state in the DFT code (1 atoms): 14 s on 16 vCPUs (Intel Xeon).", "vibrations with the learned potential PET-OMat (108 atoms): 68 s on 16 vCPUs (Intel Xeon).", "search for sites, and vibrations, with the learned potential PET-OMat (108 atoms): 186 s on 16 vCPUs (AMD EPYC).", "r²SCAN relaxation, 5 runs (24 to 109 atoms): 36 to 1,007 s each on 16 vCPUs (AMD EPYC, Intel Xeon).", "r²SCAN relaxation (24 atoms): 57 s on 60 vCPUs (AMD EPYC).", "search for states of lower symmetry with the learned potential PET-OMat (24 atoms): 31 s on 16 vCPUs (AMD EPYC)."]}